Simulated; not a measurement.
{"formula": "Y2FeRh2Ir2B4", "space_group": "Fmmm", "property": "optical response and colour of a metal", "method": {"name": "r²SCAN", "program": "dft", "known_error": "In our tests on 21 metals, its reflectance near 633 nm missed the measured one by 4 percentage points in the median, but by 19 to 28 in copper, TiN and AuAl₂, and in an earlier test by 38 in VN."}, "notes": ["The spectrum is that of independent particles, without local fields or spin–orbit coupling. The free electrons' damping isn't calculated, but taken as 0.1 eV. The transitions between bands are smeared by 0.1 eV, and their lifetimes, which would smooth peaks and dips, are left out.", "A reflectance is a flat surface's at normal incidence, and the colour is that of its mirror reflection in daylight. They and ε are means over polarisations. The film is free-standing and has that mean ε, and the sunlight is AM1.5G. The sphere is far smaller than the wavelength, and a value for a range is a mean over photon energy.", "The lowest plasmon is taken as the first energy at which ε₁ rises through zero with an ε₂ under 2, or under 5 if that zero is sharp. The strongest peak of energy loss can lie far higher. Over 8 eV ε₁ often grazes zero, so the plasmon can be many eV wide, and another zero could have counted. Its energy hasn't been tested against measurement.", "The remaining notes are on the crystal's structure and ground state.", "r²SCAN puts the magnetic metals Cr, Fe and Co too low in energy beside many of their compounds, so one that has been made can seem unstable, most of all where that element is among its competing phases."], "structure": {"cell": {"a": 5.431, "b": 9.349, "c": 11.288}, "sites": [["Y", "8i", 0, 0, 0.3614], ["Fe", "4a", 0, 0, 0], ["Rh", "8f", 0.25, 0.25, 0.25], ["Ir", "8e", 0.25, 0.25, 0], ["B", "16m", 0, 0.1488, 0.1289]], "relaxed_in": "r²SCAN", "starting_structure": "a calculated one from the Open Quantum Materials Database"}, "values": {"unscreened_plasma_energy_of_free_electrons_eV": 2.84, "least_unscreened_plasma_energy_over_polarisations_eV": 2.69, "polarisation_of_plasmon_and_onset": "none, as they are those of the mean ε", "lowest_plasmon_eV": 17.81, "interband_onset_eV": null, "reflectance_percent": {"450 nm": 51, "550 nm": 55, "633 nm": 52, "650 nm": 51}, "permittivity_at_633_nm": {"ε1": 8.2, "ε2": 22}, "interband_ε2": {"0.5 eV": 17, "0.75 eV": 16, "1 eV": 32, "1.25 eV": 30, "1.5 eV": 27, "2 eV": 23, "3 eV": 13, "5 eV": 8.3}, "colour_CIELAB": {"L*": 78, "a*": -3, "b*": 3, "C*": 4}, "sunlight_absorbed_by_an_opaque_piece_percent": 47, "daylight_through_a_10_nm_film_percent": 19, "width_of_hyperbolic_range_eV": 0.0, "absorption_of_a_small_sphere_in_water_um2_per_um3": {"400 to 700 nm": 13, "700 to 1350 nm": 3.8}, "mean_interband_ε2_from_800_to_2500_nm": 25}, "ground_state": {"method": "r²SCAN", "program": "dft", "energy_above_hull_meV_per_atom": 63, "magnetic_order": "none"}, "notes_on_the_results": {"notes": ["The free electrons' plasma energy is 2.84 eV (2.7 along a, 2.9 along b and 2.9 along c). The mean ε₁ first rises through zero at 0.44 eV, but with an ε₂ of 25 that is too damped to count as a plasmon. The lowest zero that is sharp, or has little loss, is the plasmon at 17.81 eV.", "Up to 8 eV, the mean ε₂ of the transitions between bands has a local peak of 35 at 1.1 eV. It is already over 1 at 0.3 eV, the lowest energy that is looked at, so no onset is given. A clear window, in which it stays under 1 just above the plasmon, is looked for only where the plasmon lies under 5 eV.", "At 633 nm, depending on the polarisation, it reflects 48% along a, 53% along b and 53% along c, a contrast of 5 points.", "The absorption of a small sphere of it in water has no strong, clear peak between 0.5 and 5 eV, but rises to 41 μm² per μm³ by 5 eV. The sphere's plasmon needs ε₁ near −3.5 and a small ε₂.", "From 2.18 eV to 4.13 eV, ε₁ is negative for one polarisation and positive for another, and that is the widest of several such stretches. But to count as hyperbolic it has to be larger in size than ε₂ in both, and no such range is 0.05 eV wide. Within that stretch it comes nearest at 3.75 eV, where ε is 1.5 + 10i along a, −1.8 + 8.6i along b and 1.8 + 8.6i along c."]}, "run_times": {"this_property": ["r²SCAN single point with independent-particle optics (11 atoms, 384 k-points, 192-point k-mesh for the optics, 142 bands, k·p interpolation between the k-points): 98 s on 4 vCPUs (AMD EPYC)."]}}